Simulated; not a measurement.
{"formula": "LaInOSe2", "space_group": "Aem2", "property": "vacancy", "of": {"defect": "In vacancy", "charge": 0}, "method": {"name": "r²SCAN supercell, relaxed in a fixed cell", "program": "dft", "known_error": "In 25 pure metals the vacancy's energy was 0.3 eV from the measured one on average and up to 1.1 eV off, and five vacancies other than O's in compounds with a gap were 0.2 to 1.1 eV too low; no alloy or metallic compound was checked, and of magnetic compounds only two oxides, whose O vacancies were 0.3 and 0.9 eV too high."}, "notes": ["Only the neutral defect was calculated, though in a crystal with a gap a charged one may cost less.", "The remaining notes are on the crystal's structure and ground state.", "The gap in r²SCAN is typically 20 to 30% too narrow, by our tests."], "values": {"formation_energy_with_its_atom_put_in_its_element_eV": null, "element_as": null, "change_of_net_moment_muB": null}, "structure": {"cell": {"a": 13.417, "b": 5.831, "c": 5.927}, "sites": [["La", "4c", 0.0899, 0.25, 0], ["In", "4c", 0.3907, 0.25, 0.4379], ["O", "4a", 0, 0, 0.2483], ["Se", "4c", 0.2059, 0.25, 0.5009], ["Se", "4c", 0.4134, 0.25, 0.9843]], "relaxed_in": "r²SCAN", "starting_structure": "a guess, made by putting other elements into another crystal's structure, and relaxing or resizing it with learned potentials"}, "ground_state": {"method": "r²SCAN", "program": "dft", "energy_above_hull_meV_per_atom": 0, "magnetic_order": "none"}, "notes_on_the_results": {"notes": ["Its energy isn't settled. Of the 58 atoms over 5.1 Å away, it moves 1 by more than the 0.5 Å that is allowed. The largest such move is In's 0.76 Å, so the supercell may be too small for it, or the crystal unstable. In a supercell of 80 atoms that repeats every 11.9 Å, the calculation gave 3.05 eV for the vacancy, against tetragonal In (space group I4/mmm). The vacancy is set against the supercell relaxed without it, which lies 0.09 eV under the undistorted crystal. The cell's net moment changed by 1.00 μB. A lone vacancy's energy in this crystal may be very different, so nothing here counts as a value. A learned potential (PET-OMat) gave DFT its first guess. Eight further starting structures for DFT had a new bond between two of the vacancy's anions, or one anion moved into the empty site. Those gave no clearly lower form."]}, "run_times": {"this_property": ["The learned potential PET-OMat, relaxations of a supercell with a vacancy (79 atoms, 1 defect position): 79 s on 16 vCPUs (Intel Xeon).", "r²SCAN relaxation in a fixed cell, 23 runs (6 k-points): from 76 s (80 atoms, 7 steps) to 4.3 min (79 atoms, spin-polarised, 6 steps) on 16 vCPUs, summing to 54 min.", "r²SCAN single point, 22 runs: from 54 s (79 atoms, 6 k-points, spin-polarised) to 2.4 min (79 atoms, 12 k-points, spin-polarised) on 16 vCPUs, summing to 32 min.", "r²SCAN single point, 2 runs (10 atoms): 12 s (48 k-points) and 13 s (96 k-points) on 4 vCPUs.", "Together these used 23 vCPU-hours.", "Its runs, timed or not, include those on the perfect crystal, but not any shared ones behind its element's energy."]}}